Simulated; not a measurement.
{"formula": "CuF", "space_group": "I4_1/amd", "property": "effective masses", "method": {"name": "r²SCAN without spin–orbit coupling or phonons, as the bare bands' conductivity masses, averaged over each edge's carriers at 300 K", "program": "The DFT code and BoltzTraP2 26.3.1"}, "notes": ["A carrier's mass is the harmonic mean over directions.", "The distance to the next band is the least at one k-point, among the states within 0.1 eV of the edge.", "The remaining notes are on the crystal's structure and ground state.", "r²SCAN puts Cu's and Ag's filled d levels too high, so such a compound's gap is typically 1 to 2 eV too narrow, and can close."], "caution": "Some of these results are doubtful; see the notes after them.", "values": {"electron_mass_mₑ": 1.7, "electron_masses_by_direction_mₑ": {"in the ab plane": 1.9, "along c": 1.3}, "electron_density_of_states_mass_mₑ": 1.7, "effective_density_of_conduction_states_at_300_K_per_cm3": 5.6e+19, "conduction_bottom_at": "Γ", "distance_to_the_next_conduction_band_eV": 0.3, "hole_mass_mₑ": 3.9, "hole_masses_by_direction_mₑ": {"in the ab plane": 8.7, "along c": 1.8}, "hole_density_of_states_mass_mₑ": 5.5, "effective_density_of_valence_states_at_300_K_per_cm3": 3.2e+20, "valence_top_at": "Γ", "distance_to_the_next_valence_band_eV": 0.12}, "structure": {"origin_choice": 2, "cell": {"a": 5.41, "c": 7.54}, "sites": [["Cu", "8c", 0, 0, 0], ["F", "8e", 0, 0.25, 0.1669]], "relaxed_in": "r²SCAN", "starting_structure": "a calculated one from the Open Quantum Materials Database"}, "ground_state": {"method": "r²SCAN", "program": "dft", "energy_above_hull_meV_per_atom": 244, "magnetic_order": "none"}, "notes_on_the_results": {"notes": ["The gap of these bands, 1.32 eV, is well under HSE06's with spin–orbit coupling, 2.58, so their edges may be other states than the real ones, or have other shapes."], "on_the_method": {"known_error": "We have no test on bands as narrow as its holes', whose masses depend strongly on the functional, and whose real carriers often hop as small polarons."}}, "run_times": {"this_property": ["r²SCAN single point with band energies, 3 runs (8 atoms, 75 k-points): from 11 s (bands at 59 k-points) to 18 s (bands at 203 k-points) on 4 vCPUs (Intel Xeon), summing to 42 s.", "r²SCAN single point with band energies, 2 runs (8 atoms, 75 k-points, bands at 320 k-points): 8 to 12 s each on 16 vCPUs (Intel Xeon).", "BoltzTraP2, band interpolation and Boltzmann transport (8 atoms, 5 bands, 305 irreducible k-points): 6 s on 4 vCPUs (Intel Xeon).", "Together these used 8.5 vCPU-minutes."]}}